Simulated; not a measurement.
{"formula": "Bi4Ge3O12", "space_group": "I-43d", "property": "point defect", "of": {"defect": "Cl on O's site"}, "method": {"name": "r²SCAN supercell at one k-point, searched from several starting structures in PBEsol, corrected for its size, and set against HSE06's band edges", "program": "VASP 6.6.1, with our DFT code for the band edges and the permittivity, and pydefect 0.10.1 for the correction", "known_error": "Twenty donors' levels were 0.15 eV from measured ones on average, but the seven deeper than 0.1 eV were 0.4 off and the worst 1.4; formation energies were 0.5 eV off for Schottky and Frenkel pairs, nearly all in halides, and a like calculation of neutral oxygen vacancies was 0.8 eV off."}, "notes": ["Charges from +1 to −3 were calculated, in a supercell of 76 atoms whose images lie 10.5 Å apart. There, at one k-point, VASP relaxed 16 defect structures with PBEsol, and then, with r²SCAN, the best at each charge that the defect held. A relaxation stops, often at its first step in the second functional, once it is predicted to gain under 4 meV more in the first or 8 meV in the second, and that gain is counted. One that runs out of steps may have up to 50 meV left. The size correction (after Kumagai and Oba) uses a static permittivity of 15.5.", "The remaining notes are on the crystal's structure and ground state.", "With spin–orbit coupling a gap in r²SCAN is usually too narrow, so it needn't be nearer the real one than the gap without."], "caution": "Some of these results are doubtful; see the notes after them.", "values": {"host_band_gap_eV": 4.96, "stable_charges": [1, -1], "further_charges_may_be_stable": true, "transition_levels": [{"charges": "+1/-1", "above_valence_band_eV": 2.85, "below_conduction_band_eV": 2.11}], "formation_energy_with_fermi_level_at_valence_band_top_eV": {"+1": -0.48, "0": 3.21, "-1": 5.22}, "formation_energy_with_fermi_level_in_mid_gap_eV": 1.99, "growth_for_these_energies": {"favours_the_defect": "most", "chemical_potentials_from_elements_at_0_K_eV": {"Cl": -1.9, "O": -2.35}, "in_equilibrium_with": ["elemental Bi", "solid GeO₂ from the Materials Project", "solid BiOCl from the Materials Project"]}}, "structure": {"cell": {"a": 10.543}, "sites": [["Bi", "16c", 0.0865, 0.0865, 0.0865], ["Ge", "12a", 0.375, 0, 0.25], ["O", "48e", 0.0383, 0.1238, 0.6804]], "relaxed_in": "r²SCAN", "starting_structure": "a measured one from the Crystallography Open Database"}, "ground_state": {"method": "r²SCAN", "program": "our DFT code", "energy_above_hull_meV_per_atom": 0, "magnetic_order": "none"}, "notes_on_the_results": {"notes": ["Aligned by the mean electrostatic potential, HSE06's valence-band top lies 0.51 eV below r²SCAN's, and its conduction-band bottom 0.27 eV above r²SCAN's, whose gap is 4.17 eV with the supercell's settings. These values leave out spin–orbit coupling, which narrows the ground state's gap by 0.47 eV. Unless it is said below, a deep level stays put while those edges move, so its depth changes by that edge's shift.", "The level (+1/−1) takes more than one electron at once (negative U), and there the charge 0 lies 0.85 eV higher.", "At a charge of +1, it has 1 Ge at 2.20 Å and 2 Bi at 2.80 to 2.90 Å, where O had 1 Ge at 1.75 Å and 2 Bi at 2.18 to 2.61 Å, and lies 0.5 Å off the site. At a charge of −1, it has 8 O at 2.85 to 3.45 Å, 4 Bi at 2.90 to 3.13 Å and 2 Ge at 3.03 to 3.06 Å, where O had 1 Ge at 1.75 Å, 2 Bi at 2.18 to 2.61 Å and 2 O at 2.80 to 2.93 Å, and lies 2.6 Å off the site. At a charge of −3, it has 4 Bi at 2.84 to 3.09 Å, 7 O at 2.84 to 3.23 Å and 3 Ge at 3.10 to 3.42 Å, where O had 1 Ge at 1.75 Å, 2 Bi at 2.18 to 2.61 Å and 1 O at 2.80 Å, and lies 2.7 Å off the site.", "The following capture's numbers are only for information, and aren't settled, since the energy of one of its two charges isn't. At a charge of −3 the defect can capture a hole from the valence-band top, which frees 4.21 eV. The atoms then move, by 8.5 amu^½ Å in mass-weighted distance, and give 0.92 eV to phonons, so the emission peaks at 3.29 eV. Of that relaxation, 0.25 eV is the correction for the cell's size, mostly for the ions' polarisation beyond it. The motion and its forces are only those within the cell. By the forces that set off that motion, the phonons' mean energy is 40 meV, and so the Huang–Rhys factor is 23. That makes the band 0.45 eV wide at half its height in the cold, and 0.56 eV at 300 K. The two states' parabolas cross 2.9 eV up, which is the classical barrier to capture without light. Any error in HSE06's gap passes into these energies. This capture is at the level (−2/−3), 4.21 eV above the valence-band top and 0.74 eV below the conduction-band bottom. That isn't among the levels above, since the state at a charge of −2 misses being stable by 0.03 eV where it comes nearest. In that state, with one unpaired electron and 54% of the atoms' spin on one Bi, it has 7 O at 2.87 to 3.23 Å, 4 Bi at 2.92 to 3.08 Å and 4 Ge at 3.04 to 3.49 Å, where O had 1 Ge at 1.75 Å, 2 Bi at 2.18 to 2.61 Å and 1 O at 2.80 Å, and lies 2.7 Å off the site.", "At a charge of −3, but for the move of the conduction-band bottom to HSE06's, electrons are bound hardly more deeply than in the perfect crystal, if at all, and may lie on the host. So that charge isn't counted. Whether a charge more negative than −1 is stable isn't known, since that turns on an energy that this method can't give.", "These numbers aren't settled, and are only for information. With the Fermi level at the valence-band top, the formation energy came out at 9.50 eV at a charge of −2 and 13.71 eV at −3. Counted from the valence-band top, the runs put the level (−1/−3) at 4.25 eV.", "Cl₂ and O₂ are taken as no richer than at 1000 K and 1 bar, and all else is at 0 K. With the Fermi level less than 0.48 eV above the valence-band top its energy is below zero, so it would form until it had pushed the Fermi level back.", "At a charge of −1 and −3 it has moved so far that it is really an interstitial beside a vacancy. Only the nearest neighbours are listed, so longer bonds may be left out. In such a compound of Bi, HSE06's gap may be too wide as well as too narrow, and the levels' depths err with it. The edges' error also passes into the formation energies of charged states, and of those with a shallow or localised carrier.", "The remaining notes are on the crystal's structure and ground state.", "The ground state's band edges weren't searched for again with spin–orbit coupling, so its gap with that may be too wide.", "Without spin–orbit coupling, a wide gap in r²SCAN of an oxide of Bi is typically within about 10% of the measured edge of absorption."]}, "run_times": {"this_property": ["Our DFT code, HSE06 single point with band energies (38 atoms, 2×2×2 k-mesh, bands at 2 k-points): 2.6 min on 16 vCPUs (Intel Xeon).", "Our DFT code, r²SCAN single point with band energies (38 atoms, 32 k-points, bands at 4 k-points): 48 s on 4 vCPUs (Intel Xeon).", "Our DFT code, r²SCAN DFPT Γ-point phonons, permittivity and Born charges with their ground state (38 atoms, 3×3×3 k-mesh): 12 min on 16 vCPUs (Intel Xeon).", "pydefect, finite-size charge corrections, 19 runs: 2 to 4 s each on 4 vCPUs (Intel Xeon), summing to 47 s.", "Its runs, timed or not, include those on the perfect crystal, and any on an element, but not those behind its hull of competing phases."]}}